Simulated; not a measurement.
{"formula": "TiFe2Zn", "space_group": "P4/mmm", "property": "electric field gradients and quadrupole couplings", "method": {"name": "r²SCAN", "program": "dft", "known_error": "In our tests on 74 crystals, none a known magnet or with a U, 83 quadrupole couplings lay typically 10% from the measured ones, but small ones can be far off, and in four salts with nearly degenerate d orbitals Fe's Mössbauer splittings were mostly 1.6 to 3 times too large."}, "notes": ["The gradients are for atoms at rest. Vzz is the tensor's principal value of largest size. A coupling is the size of eQVzz/h, for the isotope's tabulated quadrupole moment Q (Stone, IAEA, INDC(NDS)-0833, 2021).", "The gradients are those of the magnetic state, whose order, uneven filling of the orbitals or slight distortion can give a site a gradient or an asymmetry that the structure's symmetry forbids. Where it makes a site's atoms differ, the largest is given. An NQR line leaves out the hyperfine field of that order, which would split it.", "The remaining notes are on the crystal's structure and ground state.", "r²SCAN puts the magnetic metals Cr, Fe and Co too low in energy beside many of their compounds, so one that has been made can seem unstable, most of all where that element is among its competing phases.", "r²SCAN can give a metal moments that are too large, or that the real one lacks, and can choose the wrong order."], "caution": "Some of these results are doubtful; see the notes after them.", "structure": {"cell": {"a": 3.805, "c": 3.579}, "sites": [["Ti", "1a", 0, 0, 0], ["Fe", "2e", 0, 0.5, 0.5], ["Zn", "1c", 0.5, 0.5, 0]], "relaxed_in": "r²SCAN", "starting_structure": "a calculated one from the Alexandria database"}, "values": {"sites": {"Ti": {"Vzz_1e21_V_per_m2": -1.51, "asymmetry": 0.0, "isotope": "49Ti", "quadrupole_coupling_size_MHz": 9.02, "highest_NQR_line_MHz": 1.93}, "Fe": {"Vzz_1e21_V_per_m2": -3.18, "asymmetry": 0.02}, "Zn": {"Vzz_1e21_V_per_m2": 0.31, "asymmetry": 0.0, "Vzz_axis": "along c", "isotope": "67Zn", "quadrupole_coupling_size_MHz": 0.902, "highest_NQR_line_MHz": 0.271}}}, "ground_state": {"method": "r²SCAN", "program": "dft", "energy_above_hull_meV_per_atom": 135, "magnetic_order": "ferrimagnetic"}, "notes_on_the_results": {"notes": ["At Ti and Fe, a coarser mesh of k-points may change the gradient by up to a quarter, or by 0.04 × 10²¹ V/m² where it is small."]}, "run_times": {"this_property": ["r²SCAN single point with electric field gradients, 2 runs (4 atoms, spin-polarised): 44 s (7,200 k-points) and 72 s (18,900 k-points) on 16 vCPUs (Intel Xeon)."]}}